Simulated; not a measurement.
{"material": "amorphous Al₀.₇Zr₀.₃O₁.₄₁N₀.₁₆ on GaN", "family": "amorphous insulators on GaN and silicon carbide", "design": {"channel": "GaN", "host": "Al", "guest": "Zr", "share": 0.3, "nitrogen": 0.1}, "what": "one cell of amorphous Al₀.₇Zr₀.₃O₁.₄₁N₀.₁₆", "formula": "Al31Zr13N7O62", "method": "Quenched from the melt with the learned potential PET-MAD, which also gave the vibrations, and relaxed with its cell in r²SCAN (our DFT code). The gap with vibrations is from one snapshot, so its difference from the gap at rest is noisy. A gap is at Γ. It passes over one filled level for every 20 anions, and up to as many empty ones that are spread over fewer than ten atoms. The optical permittivity is from r²SCAN in VASP.", "check_against_measurements": {"summary": "Barriers for holes were compared with 18 photoemission values from three groups, mostly of simple oxides on GaN. A change of insulator within one group's values was 0.63 eV off, against 1.03 eV for predicting no change, but among the metal oxides alone it was hardly better than predicting no change. Barriers for electrons failed the same check (1.6 eV off, no better than no change), and oxynitrides, the interface's own dipole and the other properties are unchecked.", "properties": {"barrier for holes": {"bar": "missed, with an error in a change of 0.63 eV, where 0.5 was allowed and predicting no change gives 1.03", "least_change_taken_as_resolved": "0.65 eV"}}, "failed": {"barrier for electrons": "an error in a change of 1.63 eV, against a bar of 0.50 and 1.60 for predicting no change"}}, "known_limit": "Against 12 measured cases on GaN and SiC, ten of this method's conduction edges were within about 0.8 eV, as often high as low. MgO's was about 3 eV too low, and that of an oxide of Al and Ti 1.5 eV too high. So a change in the barrier for electrons between insulators was no better than predicting none.", "caveats": ["By our own rule, a cell is partly crystallised if its cations' strongest Bragg peak is over half a perfect crystal's. Glassy ones have 0.15 to 0.4 of it, and some lie between.", "The hybrid's gaps of these glasses can miss those of real films by about 2 eV either way. Silica's is 9.9 eV against a measured 8.9 (Afanas'ev and Stesmans, 2000), and MgO's barriers on GaN are 2.3 eV for holes and 0.1 for electrons, against a measured 1.2 and 2.8 (Supardan and colleagues, 2019)."], "quench_ps": 13.8, "partly_crystallised": false, "density_g_cm3": 3.843, "optical_permittivity_zz": 3.48, "gap_ev": {"r2scan": 4.423, "hse06": 5.499, "dielectric_dependent_pbe0": 6.633, "dielectric_dependent_pbe0_with_vibrations": 6.369}, "cations": {"Al": {"anions_around": 4.323, "median_bond_angstrom": 1.807}, "Zr": {"anions_around": 6.538, "median_bond_angstrom": 2.16}}, "largest_force_left_ev_angstrom": 0.048, "structure_from_learned_potential": {"lattice_angstrom": [[11.075, 0.0, 0.0], [0.0, 11.075, 0.0], [0.0, 0.0, 11.075]], "sites_fractional": [["O", 0.2405, 0.2816, 0.955], ["O", 0.6869, 0.0017, 0.5937], ["O", 0.9123, 0.9406, 0.2143], ["Al", 0.5652, 0.8833, 0.5635], ["O", 0.4172, 0.7362, 0.8251], ["Zr", 0.1738, 0.7291, 0.3035], ["Al", 0.436, 0.6691, 0.4056], ["O", 0.9231, 0.4578, 0.2313], ["Zr", 0.1417, 0.1941, 0.2671], ["Zr", 0.2343, 0.4388, 0.0819], ["O", 0.3917, 0.3771, 0.4784], ["O", 0.2101, 0.9639, 0.6536], ["N", 0.7249, 0.3007, 0.8853], ["O", 0.4438, 0.024, 0.9602], ["O", 0.0951, 0.8184, 0.4512], ["Zr", 0.0641, 0.9872, 0.5299], ["Al", 0.4715, 0.1014, 0.6582], ["Zr", 0.3543, 0.3777, 0.6632], ["O", 0.5289, 0.9157, 0.4093], ["Al", 0.4514, 0.5749, 0.8721], ["O", 0.8984, 0.7538, 0.5783], ["Al", 0.932, 0.5536, 0.3556], ["Al", 0.6769, 0.2475, 0.0338], ["Al", 0.4573, 0.8763, 0.2604], ["O", 0.7035, 0.091, 0.3125], ["O", 0.9639, 0.9443, 0.9753], ["O", 0.6564, 0.8208, 0.881], ["O", 0.7895, 0.0263, 0.8341], ["Al", 0.6142, 0.3904, 0.7918], ["O", 0.9618, 0.3558, 0.551], ["N", 0.7251, 0.2719, 0.4605], ["O", 0.8037, 0.5614, 0.4504], ["Al", 0.2009, 0.1111, 0.7193], ["O", 0.3009, 0.8452, 0.2988], ["N", 0.5915, 0.4022, 0.6256], ["O", 0.1664, 0.3659, 0.3772], ["Zr", 0.7321, 0.6618, 0.9395], ["O", 0.1082, 0.7997, 0.1227], ["Al", 0.0467, 0.7049, 0.5584], ["N", 0.516, 0.2337, 0.0636], ["O", 0.8247, 0.2024, 0.6683], ["Al", 0.1992, 0.739, 0.9959], ["N", 0.6661, 0.758, 0.6139], ["O", 0.552, 0.8934, 0.1248], ["O", 0.4815, 0.7112, 0.2602], ["Al", 0.8638, 0.0603, 0.3093], ["Al", 0.9172, 0.3063, 0.1527], ["Al", 0.9782, 0.261, 0.68], ["Al", 0.8659, 0.3925, 0.8688], ["N", 0.3413, 0.1893, 0.7193], ["O", 0.1674, 0.7028, 0.655], ["O", 0.6995, 0.0846, 0.0529], ["Al", 0.0806, 0.2177, 0.9638], ["O", 0.0685, 0.332, 0.096], ["Al", 0.546, 0.0701, 0.3726], ["Al", 0.0625, 0.94, 0.8437], ["O", 0.185, 0.4055, 0.6377], ["O", 0.461, 0.3726, 0.8424], ["O", 0.7539, 0.7981, 0.3565], ["Zr", 0.9822, 0.5939, 0.0994], ["O", 0.5453, 0.2848, 0.3143], ["O", 0.8258, 0.4587, 0.7312], ["O", 0.1437, 0.0713, 0.3934], ["O", 0.0476, 0.5686, 0.4677], ["Al", 0.546, 0.3141, 0.4808], ["Al", 0.8407, 0.0504, 0.9818], ["O", 0.8636, 0.5035, 0.9835], ["O", 0.1166, 0.5997, 0.9796], ["O", 0.0804, 0.1553, 0.6267], ["O", 0.8952, 0.0462, 0.4652], ["O", 0.9766, 0.9307, 0.7083], ["Zr", 0.7805, 0.416, 0.565], ["O", 0.1215, 0.0817, 0.123], ["Al", 0.8445, 0.792, 0.2344], ["O", 0.183, 0.838, 0.8718], ["Zr", 0.3039, 0.8034, 0.6923], ["O", 0.348, 0.5348, 0.9837], ["O", 0.568, 0.1589, 0.7695], ["Zr", 0.4016, 0.2086, 0.9072], ["O", 0.9988, 0.3058, 0.8336], ["O", 0.4552, 0.9445, 0.6645], ["O", 0.9192, 0.1862, 0.0206], ["Zr", 0.5477, 0.6081, 0.6287], ["Al", 0.3077, 0.4477, 0.3548], ["O", 0.8573, 0.7223, 0.8291], ["O", 0.4596, 0.0531, 0.2416], ["Al", 0.4345, 0.623, 0.1288], ["O", 0.2894, 0.6044, 0.3945], ["Al", 0.771, 0.1245, 0.535], ["O", 0.6114, 0.5541, 0.819], ["O", 0.9631, 0.6893, 0.2769], ["O", 0.7532, 0.308, 0.1612], ["O", 0.4245, 0.7451, 0.5514], ["O", 0.941, 0.1963, 0.2703], ["Al", 0.7228, 0.1607, 0.7878], ["Al", 0.4463, 0.3119, 0.1907], ["Al", 0.5363, 0.0589, 0.0967], ["Al", 0.0438, 0.9458, 0.1141], ["O", 0.5502, 0.6463, 0.0157], ["Al", 0.7702, 0.7198, 0.4891], ["O", 0.5485, 0.5708, 0.4564], ["N", 0.3893, 0.4713, 0.2047], ["Zr", 0.491, 0.8422, 0.96], ["O", 0.3451, 0.7521, 0.0612], ["O", 0.1501, 0.5642, 0.2], ["O", 0.3921, 0.55, 0.7155], ["Zr", 0.8004, 0.855, 0.7282], ["Al", 0.0993, 0.421, 0.5098], ["O", 0.2922, 0.2671, 0.1994], ["O", 0.1248, 0.0905, 0.8601], ["Al", 0.7019, 0.2556, 0.3012], ["O", 0.5066, 0.1529, 0.5073], ["O", 0.827, 0.7165, 0.094]]}, "structure_after_r2scan": {"lattice_angstrom": [[11.109, 0.007, 0.023], [0.007, 10.794, 0.049], [0.023, 0.049, 11.215]], "sites_fractional": [["O", 0.2404, 0.2803, 0.9579], ["O", 0.683, 0.0046, 0.5989], ["O", 0.916, 0.9439, 0.2128], ["Al", 0.5631, 0.8819, 0.5598], ["O", 0.4117, 0.7308, 0.832], ["Zr", 0.1779, 0.7322, 0.3014], ["Al", 0.4391, 0.6589, 0.4062], ["O", 0.9218, 0.4591, 0.2304], ["Zr", 0.1359, 0.1944, 0.2679], ["Zr", 0.2383, 0.4398, 0.0829], ["O", 0.3861, 0.3737, 0.4764], ["O", 0.2086, 0.957, 0.651], ["N", 0.7223, 0.3028, 0.8849], ["O", 0.443, 0.0221, 0.9606], ["O", 0.1016, 0.8156, 0.4502], ["Zr", 0.0576, 0.982, 0.5333], ["Al", 0.475, 0.1014, 0.6578], ["Zr", 0.349, 0.3728, 0.6563], ["O", 0.5288, 0.9242, 0.409], ["Al", 0.4368, 0.5595, 0.8563], ["O", 0.9053, 0.7639, 0.5732], ["Al", 0.9336, 0.5535, 0.354], ["Al", 0.6739, 0.2513, 0.0335], ["Al", 0.4583, 0.8808, 0.2638], ["O", 0.7052, 0.0945, 0.3147], ["O", 0.9624, 0.9438, 0.9757], ["O", 0.6554, 0.8179, 0.8757], ["O", 0.7882, 0.0263, 0.8375], ["Al", 0.6083, 0.3871, 0.7922], ["O", 0.9604, 0.3522, 0.5538], ["N", 0.7254, 0.2815, 0.4586], ["O", 0.8077, 0.5657, 0.4499], ["Al", 0.1997, 0.1054, 0.7186], ["O", 0.3001, 0.8545, 0.2924], ["N", 0.5942, 0.4029, 0.6289], ["O", 0.1626, 0.3605, 0.3795], ["Zr", 0.734, 0.658, 0.943], ["O", 0.111, 0.7999, 0.1191], ["Al", 0.0501, 0.7012, 0.5559], ["N", 0.5119, 0.239, 0.0599], ["O", 0.8203, 0.2049, 0.6678], ["Al", 0.2056, 0.739, 0.9973], ["N", 0.6702, 0.755, 0.6088], ["O", 0.549, 0.8957, 0.1273], ["O", 0.4822, 0.7119, 0.2662], ["Al", 0.863, 0.0592, 0.3122], ["Al", 0.9144, 0.3082, 0.1482], ["Al", 0.9764, 0.2565, 0.6828], ["Al", 0.8662, 0.3933, 0.8676], ["N", 0.3403, 0.185, 0.7185], ["O", 0.1669, 0.6965, 0.6545], ["O", 0.6967, 0.0849, 0.0529], ["Al", 0.0821, 0.2128, 0.9702], ["O", 0.0665, 0.3382, 0.094], ["Al", 0.5438, 0.0841, 0.371], ["Al", 0.0596, 0.9356, 0.8455], ["O", 0.1812, 0.4037, 0.6384], ["O", 0.4508, 0.3769, 0.8338], ["O", 0.7598, 0.806, 0.3537], ["Zr", 0.988, 0.5916, 0.1005], ["O", 0.5457, 0.2814, 0.3149], ["O", 0.8269, 0.4668, 0.7334], ["O", 0.1325, 0.0685, 0.3915], ["O", 0.0471, 0.5652, 0.4658], ["Al", 0.5481, 0.3292, 0.4787], ["Al", 0.8378, 0.051, 0.9832], ["O", 0.8681, 0.5013, 0.9851], ["O", 0.1294, 0.5923, 0.9851], ["O", 0.0804, 0.1525, 0.6269], ["O", 0.8911, 0.0475, 0.4672], ["O", 0.9745, 0.9331, 0.7128], ["Zr", 0.7842, 0.4201, 0.5693], ["O", 0.1189, 0.0895, 0.1139], ["Al", 0.8467, 0.7929, 0.2306], ["O", 0.182, 0.8336, 0.871], ["Zr", 0.305, 0.7954, 0.6927], ["O", 0.3661, 0.5299, 0.9904], ["O", 0.5656, 0.1633, 0.7714], ["Zr", 0.3981, 0.2042, 0.9061], ["O", 0.9964, 0.3024, 0.8327], ["O", 0.4548, 0.9408, 0.664], ["O", 0.9164, 0.1885, 0.0221], ["Zr", 0.5517, 0.6048, 0.6272], ["Al", 0.3022, 0.4447, 0.352], ["O", 0.8592, 0.7228, 0.8303], ["O", 0.4597, 0.0617, 0.2409], ["Al", 0.4435, 0.6214, 0.1323], ["O", 0.289, 0.6044, 0.3954], ["Al", 0.7662, 0.1281, 0.5342], ["O", 0.6013, 0.5546, 0.8229], ["O", 0.9667, 0.6911, 0.2745], ["O", 0.75, 0.3131, 0.1588], ["O", 0.4324, 0.7428, 0.5466], ["O", 0.9384, 0.1989, 0.2691], ["Al", 0.7201, 0.1605, 0.787], ["Al", 0.4441, 0.3072, 0.1931], ["Al", 0.5339, 0.0609, 0.0962], ["Al", 0.0435, 0.9483, 0.1107], ["O", 0.5702, 0.6576, 0.0369], ["Al", 0.7775, 0.7277, 0.4861], ["O", 0.5474, 0.5521, 0.4561], ["N", 0.3904, 0.4711, 0.2087], ["Zr", 0.4966, 0.8344, 0.9646], ["O", 0.3487, 0.7488, 0.0649], ["O", 0.1521, 0.5606, 0.2044], ["O", 0.3856, 0.5546, 0.7021], ["Zr", 0.7987, 0.855, 0.7295], ["Al", 0.0973, 0.4154, 0.511], ["O", 0.2887, 0.2671, 0.2033], ["O", 0.1258, 0.0877, 0.8595], ["Al", 0.7053, 0.2624, 0.301], ["O", 0.5099, 0.1605, 0.5106], ["O", 0.8336, 0.7181, 0.0915]]}, "run_times": ["r²SCAN and HSE06 on the channel's crystal in our DFT code (4 atoms): 11 s on 16 vCPUs (Intel Xeon).", "melt, quench and vibrations of the glass with PET-MAD, 6 runs (113 atoms): 2,261 to 6,283 s each on 4 vCPUs (AMD EPYC).", "r²SCAN relaxation of the glass in our DFT code, 6 runs (113 atoms): 131 to 214 s each on 16 vCPUs (AMD EPYC, Intel Xeon).", "levels of the glass in our DFT code, once with HSE06 and twice with dielectric-dependent PBE0, 6 runs (113 atoms): 205 to 274 s each on 16 vCPUs (Intel Xeon).", "melt and quench of the insulator on the channel with PET-MAD, 10 runs (295 atoms): 807 to 1,757 s each on 16 vCPUs (AMD EPYC, Intel Xeon).", "r²SCAN relaxation of the stack in our DFT code, 10 runs (385 atoms): 275 to 1,203 s each on 16 vCPUs (AMD EPYC, Intel Xeon)."]}